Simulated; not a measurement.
{"formula": "Ba3Pd4Al2", "space_group": "C2/m", "property": "electric field gradients and quadrupole couplings", "method": {"name": "r²SCAN", "program": "our DFT code", "known_error": "In our tests on 74 crystals, 83 quadrupole couplings of various elements lay typically 10% from the measured ones, and within 25% four times in five, though small ones can be far off."}, "notes": ["The gradients are for atoms at rest. Vzz is the tensor's principal value of largest size. A coupling is the size of eQVzz/h, for the isotope's tabulated quadrupole moment Q (Stone, IAEA, INDC(NDS)-0833, 2021). A site's number counts its element's sites in the structure's order."], "caution": "Some of these results are doubtful; see the notes after them.", "structure": {"cell": {"a": 11.89, "b": 4.363, "c": 9.159, "beta": 101.32}, "sites": [["Ba", "2a", 0, 0, 0], ["Ba", "4i", 0.3819, 0, 0.6115], ["Pd", "4i", 0.0984, 0, 0.6597], ["Pd", "4i", 0.269, 0, 0.9133], ["Al", "4i", 0.317, 0, 0.2]], "relaxed_in": "r²SCAN", "starting_structure": "a calculated one from the Alexandria database"}, "values": {"sites": {"Ba1": {"Vzz_1e21_V_per_m2": -19.2, "asymmetry": 0.22, "isotope": "137Ba", "quadrupole_coupling_size_MHz": 109, "highest_NQR_line_MHz": 55.1}, "Ba2": {"Vzz_1e21_V_per_m2": -8.5, "asymmetry": 0.27, "isotope": "137Ba", "quadrupole_coupling_size_MHz": 48.5, "highest_NQR_line_MHz": 24.5}, "Pd1": {"Vzz_1e21_V_per_m2": 8.12, "asymmetry": 0.68, "isotope": "105Pd", "quadrupole_coupling_size_MHz": 130, "highest_NQR_line_MHz": 36.2}, "Pd2": {"Vzz_1e21_V_per_m2": 7.29, "asymmetry": 0.37, "isotope": "105Pd", "quadrupole_coupling_size_MHz": 116, "highest_NQR_line_MHz": 34.1}, "Al": {"Vzz_1e21_V_per_m2": 2.68, "asymmetry": 0.16, "Vzz_axis": "at 80° to its shortest bond (to Pd)", "isotope": "27Al", "quadrupole_coupling_size_MHz": 9.5, "highest_NQR_line_MHz": 2.84}}}, "ground_state": {"method": "r²SCAN", "program": "our DFT code", "energy_above_hull_meV_per_atom": 26, "magnetic_order": "none"}, "notes_on_the_results": {"notes": ["By Löwdin's projections, Al's p orbital along the axis of Vzz holds 0.68 electrons, and the two across it 0.75 each on average. These counts move charge from anions to cations, so they compare only between sites with like neighbours, and to about 0.03 electron. In our tests an imbalance of under 0.2 electron followed the gradient poorly.", "The gradient at Pd1 and Pd2 is what is left of large parts that cancel. In our repeats of gradients over 0.3 × 10²¹ V/m² that passed our other checks, our DFT code's and VASP's sizes differed by over a quarter at 3 of 36 sites of Pd and 12 of 55 of Pt.", "At Ba1, Ba2, Pd1 and Pd2, a coarser mesh of k-points may change the gradient by up to a quarter, or by 0.04 × 10²¹ V/m² where it is small."]}, "run_times": {"this_property": ["Our DFT code, r²SCAN single point with electric field gradients, 2 runs (9 atoms): 18 s (810 k-points) and 35 s (1,920 k-points) on 16 vCPUs (AMD EPYC).", "Our DFT code, r²SCAN single point (9 atoms, 432 k-points): 15 s on 16 vCPUs (AMD EPYC).", "Together these used 18 vCPU-minutes."]}}